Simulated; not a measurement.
{"formula": "CaLaAsS", "space_group": "R3m", "property": "band gap under pressure", "method": {"name": "r²SCAN+rVV10, from cells of slightly less and more volume with the shape and atoms relaxed, at 0 K", "program": "dft", "known_error": "In our tests of r²SCAN on nine mostly stiff crystals without moments, the gap's dE/d ln V was on average 1.0 eV from the measured one and its dE/dP 7 meV per GPa, though a soft crystal's error per GPa can be many times that."}, "caution": "The crystal's structure or ground state is in some doubt; see the notes after the results.", "values": {"gap_slope_with_pressure_meV_per_GPa": -45.8, "gap_slope_with_log_volume_eV": 2.82, "least_direct_gap_slope_with_log_volume_eV": 2.49, "hydrostatic_bulk_modulus_GPa": 61.5}, "structure": {"cell": {"a": 4.251, "c": 20.374}, "sites": [["Ca", "3a", 0, 0, 0], ["La", "3a", 0, 0, 0.4983], ["As", "3a", 0, 0, 0.7497], ["S", "3a", 0, 0, 0.2511]], "relaxed_in": "r²SCAN+rVV10", "starting_structure": "a calculated one from the Alexandria database"}, "ground_state": {"method": "r²SCAN+rVV10", "program": "dft", "energy_above_hull_meV_per_atom": 94, "band_gap_eV": 0.9, "magnetic_order": "none"}, "notes_on_the_results": {"notes": ["With 2% less and more volume (steps of 0.02 in ln V), and the shape and atoms relaxed, the pressure changes by +1.28 and −1.18 GPa, which is a bulk modulus of 61.5 GPa. Each 1% of volume changes a by 0.31% and c by 0.38%.", "The r²SCAN+rVV10 gap changes by −57 meV when squeezed and by +56 meV when stretched, so dE/d ln V is 2.82 eV and dE/dP is −45.8 meV per GPa.", "The least direct gap changes by −50 meV when squeezed and by +49 meV when stretched, so its dE/d ln V is 2.49 eV and its dE/dP is −40.5 meV per GPa.", "The remaining notes are on the crystal's structure and ground state.", "At its size, the gap in r²SCAN+rVV10 is typically 20 to 40% too narrow, by our tests, and can be under half the real one."]}, "run_times": {"this_property": ["r²SCAN+rVV10 relaxation in a fixed cell, 5 runs (4 atoms, 392 k-points): from 17 s (2 steps) to 31 s (3 steps) on 4 vCPUs (Intel Xeon), summing to 2.1 min.", "r²SCAN+rVV10 single point with band energies, 3 runs (4 atoms, 242 k-points, bands at 39 k-points): 18 to 19 s each on 4 vCPUs (Intel Xeon), summing to 55 s.", "Together these used 12 vCPU-minutes."]}}